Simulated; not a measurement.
{"formula": "Li3Sc3ZrS8", "space_group": "R-3m", "property": "relaxed structure and formation energy", "method": {"name": "r²SCAN", "program": "dft", "known_error": "On compounds other than oxides and halides in our tests, it missed measured formation enthalpies by 0.06 eV per atom and volumes by 1.6% on average. Its competing phases and elements may have used any of our builds. Put on one zero, their energies agreed within 0.13 meV per atom in nine of ten, but about one magnetic run in fifty ended in another state."}, "notes": ["A learned potential took the relaxation's first steps, and DFT finished it. No distortion of lower symmetry was looked for, except any that an order of spins or orbitals brings, so the crystal may be unstable against one.", "The hull is built from a list of measured and predicted phases of these elements, in the same method. Most of those were relaxed by a learned potential and then loosely by DFT, which in a few left the potential's cell as it was.", "In our tests the cohesive energies of 22 transition metals missed by 0.4 eV per atom on average, and a compound carries its elements' errors in proportion.", "A label such as S1 counts that element's sites, in the structure's order.", "The formation energy is relative to bcc Li, hcp Sc (ferromagnetic in r²SCAN, unlike the real metal; the moments lower that metal by about 40 meV per Sc atom), ω-Zr (lower in r²SCAN than its usual form) and orthorhombic S₈.", "Our list of phases has no other structure of this formula, so none was compared.", "The gap in r²SCAN is typically 20 to 30% too narrow, by our tests."], "values": {"formation_energy_eV_per_atom": -1.975, "energy_above_hull_meV_per_atom": 5, "cohesive_energy_eV_per_atom": 5.05, "band_gap_eV": 1.64, "gap_is_direct": true, "least_direct_gap_eV": 1.64, "density_g_per_cm3": 2.9, "volume_Å3_per_atom": 19.25, "magnetic_order": "none", "dimensions_of_bonding": 3, "is_polar": false, "nearest_neighbours_Å": {"Zr–S": 2.57, "Sc–S": 2.58, "Li–S": 2.66}, "neighbours": {"Li": "6 S at 2.66 Å [LiS₆ octahedron]", "Sc": "6 S at 2.58 Å [ScS₆ octahedron]", "Zr": "6 S at 2.57 Å [ZrS₆ octahedron]", "S1": "3 Sc at 2.58 Å and 3 Li at 2.66 Å", "S2": "1 Zr at 2.57 Å, 2 Sc at 2.58 Å and 2 Li at 2.66 Å"}, "shortest_distances_of_other_pairs_Å": {"Li–Li": 3.69, "Sc–Sc": 3.69, "Sc–Zr": 3.69, "Li–Sc": 3.73, "Li–Zr": 3.73}, "lowest_mixture_of_other_formulas": [{"formula": "LiScS2", "space_group": "R-3m", "share_of_atoms": 0.533, "formation_energy_eV_per_atom": -2.023, "structure_is_from": "the Materials Project"}, {"formula": "LiScZrS4", "space_group": "Imma", "share_of_atoms": 0.467, "formation_energy_eV_per_atom": -1.931, "structure_is_from": "Alexandria"}], "energy_above_that_mixture_meV_per_atom": 5}, "structure": {"cell": {"a": 7.387, "c": 18.325}, "sites": [["Li", "9d", 0.5, 0, 0.5], ["Sc", "9e", 0.5, 0, 0], ["Zr", "3a", 0, 0, 0], ["S", "6c", 0, 0, 0.2537], ["S", "18h", 0.1656, 0.8344, 0.079]], "relaxed_in": "r²SCAN", "before_relaxation": {"source": "a calculated one from the Alexandria database", "space_group": "R-3m", "cell": {"a": 7.392, "c": 18.392}, "sites": [["Li", "9d", 0.5, 0, 0.5], ["Sc", "9e", 0.5, 0, 0], ["Zr", "3a", 0, 0, 0], ["S", "6c", 0, 0, 0.2534], ["S", "18h", 0.1659, 0.8341, 0.0794]]}}, "notes_on_the_results": {"notes": ["Through its 6 S, Li shares edges with 4 Li, 4 Sc and 2 Zr, and corners with 6 Sc. Through its 6 S, Sc shares edges with 4 Li, 4 Sc and 2 Zr, and corners with 6 Li. Through its 6 S, Zr shares edges with 6 Li and 6 Sc.", "No moments survive from a start with parallel spins.", "The band gap is direct, at Γ."]}, "run_times": {"relaxation_and_ground_state": ["The learned potential PET-MAD, first guess at the structure, which DFT may not use (15 atoms): 11 s on 4 vCPUs (AMD EPYC).", "r²SCAN single point, 2 runs (15 atoms): 7 s (3×3×3 k-mesh, spin-polarised) and 8 s (5×5×5 k-mesh) on 4 vCPUs (AMD EPYC).", "r²SCAN relaxation (15 atoms, 3×3×3 k-mesh, 5 steps): 19 s on 4 vCPUs (Intel Xeon).", "r²SCAN single point with band energies, 2 runs (15 atoms, 3×3×3 k-mesh): 5 s (bands at 3 k-points) and 24 s (bands at 32 k-points) on 4 vCPUs.", "Together these used 4.9 vCPU-minutes."]}}